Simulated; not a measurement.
{"formula": "Mo3Al4Si2", "space_group": "C2", "property": "electric field gradients and quadrupole couplings", "method": {"name": "r²SCAN", "program": "dft", "known_error": "In our tests on 74 crystals, 83 quadrupole couplings of various elements lay typically 10% from the measured ones, and within 25% four times in five, though small ones can be far off."}, "notes": ["The gradients are for atoms at rest. Vzz is the tensor's principal value of largest size. A coupling is the size of eQVzz/h, for the isotope's tabulated quadrupole moment Q (Stone, IAEA, INDC(NDS)-0833, 2021). A site's number counts its element's sites in the structure's order."], "values": {"sites": {"Mo1": {"Vzz_1e21_V_per_m2": -7.31, "asymmetry": 0.31, "isotope": "95Mo", "quadrupole_coupling_size_MHz": 3.89, "highest_NQR_line_MHz": 1.15}, "Mo2": {"Vzz_1e21_V_per_m2": 5.21, "asymmetry": 0.26, "isotope": "95Mo", "quadrupole_coupling_size_MHz": 2.77, "highest_NQR_line_MHz": 0.82}, "Mo3": {"Vzz_1e21_V_per_m2": -6.71, "asymmetry": 0.29, "isotope": "95Mo", "quadrupole_coupling_size_MHz": 3.57, "highest_NQR_line_MHz": 1.05}, "Mo4": {"Vzz_1e21_V_per_m2": -5.54, "asymmetry": 0.35, "isotope": "95Mo", "quadrupole_coupling_size_MHz": 2.95, "highest_NQR_line_MHz": 0.863}, "Al1": {"Vzz_1e21_V_per_m2": -1.9, "asymmetry": 0.36, "Vzz_axis": "at 66° to its shortest bond (to Al)", "isotope": "27Al", "quadrupole_coupling_size_MHz": 6.74, "highest_NQR_line_MHz": 1.97}, "Al2": {"Vzz_1e21_V_per_m2": -2.75, "asymmetry": 0.21, "Vzz_axis": "at 24° to its shortest bond (to Mo)", "isotope": "27Al", "quadrupole_coupling_size_MHz": 9.75, "highest_NQR_line_MHz": 2.9}, "Al3": {"Vzz_1e21_V_per_m2": -2.58, "asymmetry": 0.17, "Vzz_axis": "at 22° to its shortest bond (to Mo)", "isotope": "27Al", "quadrupole_coupling_size_MHz": 9.16, "highest_NQR_line_MHz": 2.73}, "Al4": {"Vzz_1e21_V_per_m2": -1.79, "asymmetry": 0.49, "Vzz_axis": "at 62° to its shortest bond (to Al)", "isotope": "27Al", "quadrupole_coupling_size_MHz": 6.33, "highest_NQR_line_MHz": 1.82}, "Al5": {"Vzz_1e21_V_per_m2": -2.14, "asymmetry": 0.15, "Vzz_axis": "at 73° to its shortest bond (to Si)", "isotope": "27Al", "quadrupole_coupling_size_MHz": 7.58, "highest_NQR_line_MHz": 2.26}, "Si1": {"Vzz_1e21_V_per_m2": -3.58, "asymmetry": 0.38}, "Si2": {"Vzz_1e21_V_per_m2": -3.49, "asymmetry": 0.38}, "Si3": {"Vzz_1e21_V_per_m2": -2.7, "asymmetry": 0.22}}}, "structure": {"cell": {"a": 4.816, "b": 8.245, "c": 13.389, "beta": 100.64}, "sites": [["Mo", "2a", 0, 0, 0], ["Mo", "2b", 0, 0.7446, 0.5], ["Mo", "4c", 0.1653, 0.4968, 0.3381], ["Mo", "4c", 0.1671, 0.2471, 0.8331], ["Al", "2a", 0, 0.3334, 0], ["Al", "2a", 0, 0.6632, 0], ["Al", "4c", 0.1652, 0.1599, 0.3319], ["Al", "4c", 0.1664, 0.9114, 0.8319], ["Al", "4c", 0.168, 0.831, 0.3351], ["Si", "2b", 0, 0.0841, 0.5], ["Si", "2b", 0, 0.4077, 0.5], ["Si", "4c", 0.1635, 0.5801, 0.8328]], "relaxed_in": "r²SCAN", "starting_structure": "a calculated one from the Materials Project"}, "ground_state": {"method": "r²SCAN", "program": "dft", "energy_above_hull_meV_per_atom": 69, "magnetic_order": "none"}, "notes_on_the_results": {"notes": ["By Löwdin's projections, Al2's p orbital along the axis of Vzz holds 0.82 electrons, and the two across it 0.67 each on average; Al3's p orbital along the axis of Vzz holds 0.82 electrons, and the two across it 0.68 each on average; Al5's p orbital along the axis of Vzz holds 0.81 electrons, and the two across it 0.69 each on average. These counts move charge from anions to cations, so they compare only between sites with like neighbours, and to about 0.03 electron. In our tests an imbalance of under 0.2 electron followed the gradient poorly.", "At Mo1, Mo2, Mo3, Mo4, Si1, Si2 and Si3, a coarser mesh of k-points may change the gradient by up to a quarter, or by 0.04 × 10²¹ V/m² where it is small."]}, "run_times": {"this_property": ["r²SCAN single point with electric field gradients, 2 runs (18 atoms): 19 s (384 k-points) and 43 s (845 k-points) on 16 vCPUs (AMD EPYC).", "r²SCAN single point (18 atoms, 384 k-points): 26 s on 16 vCPUs (AMD EPYC).", "Together these used 23 vCPU-minutes."]}}